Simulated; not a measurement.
{"material": "amorphous Si₈₅Sr₁₅ oxide", "family": "silicate glasses and oxynitrides", "design": {"base": "Si", "second": "Sr", "second_percent": 15, "third": null, "third_percent": 0, "fourth": null, "fourth_percent": 0, "nitrogen": 0}, "nominal_atomic_percent": {"O": 64.91, "Si": 29.82, "Sr": 5.26}, "method": "One cell of this glass, which learned potentials quenched from the melt and DFT then relaxed. One cell's values scatter about the glass's. Springs kept the hot anions from pairing. So fast a quench leaves more disorder than a real glass has, and the composition may really crystallise or unmix. VASP then calculated the cells in r²SCAN+rVV10 at one k-point, without spin. A cell counts as relaxed if no force is over 0.15 eV/Å. A learned potential proposes how the ions follow a strain or a field, and directions in which it slides are pinned. That can leave one cell's modulus a fifth too high. The moduli are Voigt's averages, an upper bound. Neighbours are counted within 1.32 times the cation's usual distance to its three nearest anions, and their means are over the cations. The mean bond length averages each kind of bond's median. The formation energy is from the elements' crystals and molecules, whose runs had their own cutoff and k-meshes, with no correction. The electrons' responses are plain r²SCAN's. The spectrum is of independent electrons on a finer mesh, with the empty bands raised by HSE06's shift. Tauc's line is fitted where α is 30,000 to 200,000 per cm, and no gap is given where it ends well below the cells' lowest transitions. The index is at 633 nm, from ε∞ in a finite field, with that spectrum's dispersion.", "check_against_measurements": {"summary": "Against measurements on dense films and bulk glasses of oxides and oxynitrides, this method's mean error, and its root-mean-square error in a change, were: density 1% low and 5% (45 cases); Young's modulus 18% low and 21% (29 cases); index 1% high and 3% (34 cases); dielectric constant κ 3% low and 37% (76 cases); Tauc gap 13% low and 23% (31 cases, and 1 with no value). Over amorphous materials of all sorts, they were 1% high and 2% for 50 bond lengths, and 1% high and 13% for 53 coordination numbers. No formation energy or thermal conductivity was compared.", "properties": {"density": {"bar": "met", "least_change_taken_as_resolved": "12%"}, "Young's modulus": {"bar": "missed, with an error in a change of 21% (23% among films), against a bar of 11% and 64% for predicting no change", "least_change_taken_as_resolved": "26%"}, "refractive index": {"bar": "missed, with an error in a change of 4.1% among films, against a bar of 3.5% and 19% for predicting no change", "least_change_taken_as_resolved": "7%"}, "dielectric constant κ": {"bar": "missed, with an error in a change of 37% (45% among films), against a bar of 15% and 90% for predicting no change", "least_change_taken_as_resolved": "57%"}, "Tauc gap": {"bar": "missed, with an error in a change of 23%, against a bar of 9% and 39% for predicting no change", "least_change_taken_as_resolved": "26%"}, "mean bond length": {"bar": "missed, with an error in a change of 2.7% among films, against a bar of 2% and 22% for predicting no change", "least_change_taken_as_resolved": "4%"}, "mean coordination number": {"bar": "missed, with an error in a change of 13% (15% among films), against a bar of 10% and 69% for predicting no change", "least_change_taken_as_resolved": "17%"}}}, "atoms_in_the_cell": {"O": 66, "Si": 30, "Sr": 6}, "density_g_per_cm3": 2.653, "youngs_modulus_gpa": 63.372, "mean_coordination": 4.333, "mean_bond_length_angstrom": 1.839, "formation_energy_ev_per_atom": -3.045, "bulk_modulus_gpa": 41.125, "shear_modulus_gpa": 25.488, "failures": [], "structure_from_the_learned_potential": {"cubic_cell_side_angstrom": 11.534, "positions_angstrom": {"O": [[2.95, 10.092, 0.904], [7.679, 8.634, 11.06], [1.815, 4.091, 8.254], [10.137, 10.623, 0.679], [8.681, 3.11, 9.523], [8.44, 11.504, 2.444], [6.69, 6.045, 10.49], [1.76, 0.976, 0.861], [6.094, 5.6, 4.134], [11.133, 5.058, 4.354], [0.515, 11.21, 10.52], [3.645, 10.999, 9.256], [4.104, 4.819, 6.855], [0.239, 7.256, 9.028], [9.515, 4.96, 7.741], [2.551, 6.535, 7.967], [3.957, 3.026, 2.386], [11.311, 9.475, 7.609], [7.49, 6.723, 1.388], [8.94, 8.831, 2.079], [0.605, 8.937, 0.495], [8.304, 2.751, 6.887], [5.698, 1.336, 9.484], [1.64, 5.085, 5.859], [4.828, 1.775, 4.532], [6.45, 10.536, 1.224], [10.834, 1.816, 11.439], [5.581, 1.872, 6.891], [2.572, 7.531, 1.492], [5.955, 10.446, 10.231], [2.397, 9.95, 7.248], [3.412, 3.973, 10.377], [9.627, 6.695, 5.802], [3.71, 0.414, 2.557], [1.539, 2.086, 10.025], [10.394, 9.263, 10.026], [6.149, 1.43, 2.345], [3.233, 5.511, 3.071], [2.452, 8.614, 9.518], [7.294, 1.012, 5.225], [4.705, 8.8, 8.109], [2.089, 6.193, 10.581], [8.147, 0.05, 7.589], [7.32, 6.413, 7.135], [3.586, 2.241, 8.435], [0.348, 2.766, 5.645], [5.87, 3.808, 8.658], [4.258, 0.622, 11.519], [7.215, 7.978, 3.769], [5.252, 7.928, 5.443], [9.363, 7.698, 8.145], [0.629, 0.442, 7.011], [2.055, 4.336, 1.07], [4.191, 5.763, 0.682], [10.641, 10.288, 3.317], [9.908, 1.012, 5.808], [5.226, 10.937, 5.767], [7.568, 1.256, 0.199], [9.336, 6.465, 3.181], [11.356, 7.788, 4.187], [1.558, 9.364, 2.975], [10.625, 2.434, 7.923], [1.638, 3.543, 3.616], [4.765, 7.587, 2.91], [0.86, 9.991, 5.274], [5.484, 8.182, 0.233]], "Si": [[2.585, 5.07, 7.171], [10.703, 8.415, 8.683], [0.801, 4.113, 4.885], [9.266, 3.388, 8.09], [9.503, 10.333, 2.153], [8.394, 1.124, 6.44], [2.904, 5.087, 11.435], [0.87, 10.386, 6.857], [6.372, 9.542, 11.494], [2.529, 3.08, 9.291], [3.127, 0.161, 1.052], [4.864, 0.1, 10.103], [8.227, 7.49, 2.613], [8.906, 6.386, 7.235], [4.675, 1.681, 2.935], [1.92, 8.974, 1.424], [10.38, 6.483, 4.404], [11.17, 1.673, 6.584], [1.822, 7.132, 9.292], [2.709, 4.067, 2.55], [0.705, 1.242, 11.142], [11.232, 9.994, 11.2], [0.231, 9.327, 3.938], [3.389, 9.558, 8.542], [7.176, 0.468, 1.508], [5.192, 2.414, 8.353], [5.83, 7.148, 4.168], [6.863, 7.229, 11.504], [3.805, 6.635, 2.043], [5.704, 0.898, 5.605]], "Sr": [[6.858, 3.576, 10.904], [6.301, 4.236, 5.956], [3.599, 9.487, 4.87], [5.282, 6.315, 8.487], [9.179, 0.798, 10.036], [6.748, 9.337, 6.901]]}}, "structure_relaxed_by_dft": {"cubic_cell_side_angstrom": 11.491, "positions_angstrom": {"O": [[2.937, 10.078, 0.86], [7.636, 8.626, 11.028], [1.797, 4.09, 8.22], [10.081, 10.591, 0.68], [8.625, 3.091, 9.486], [8.415, 11.487, 2.468], [6.656, 6.051, 10.413], [1.701, 0.983, 0.873], [6.045, 5.544, 4.078], [11.091, 5.011, 4.279], [0.499, 11.169, 10.465], [3.632, 10.988, 9.239], [4.076, 4.782, 6.794], [0.243, 7.226, 9.01], [9.521, 4.932, 7.715], [2.549, 6.53, 7.922], [3.959, 3.032, 2.375], [11.273, 9.432, 7.57], [7.425, 6.704, 1.384], [8.868, 8.818, 2.082], [0.59, 8.901, 0.48], [8.294, 2.734, 6.846], [5.678, 1.376, 9.481], [1.603, 5.098, 5.825], [4.781, 1.774, 4.553], [6.404, 10.497, 1.279], [10.748, 1.822, 11.357], [5.601, 1.828, 6.889], [2.581, 7.505, 1.443], [5.932, 10.455, 10.24], [2.42, 9.893, 7.228], [3.421, 3.939, 10.33], [9.634, 6.655, 5.763], [3.657, 0.425, 2.572], [1.537, 2.069, 9.983], [10.324, 9.232, 9.977], [6.115, 1.418, 2.39], [3.186, 5.508, 3.062], [2.458, 8.592, 9.508], [7.274, 1.004, 5.183], [4.734, 8.788, 8.127], [2.107, 6.161, 10.535], [8.108, 0.031, 7.548], [7.31, 6.347, 7.054], [3.573, 2.241, 8.366], [0.35, 2.757, 5.645], [5.858, 3.822, 8.602], [4.216, 0.688, 0.009], [7.185, 7.926, 3.797], [5.217, 7.836, 5.478], [9.325, 7.66, 8.094], [0.665, 0.432, 6.991], [2.044, 4.311, 1.057], [4.204, 5.718, 0.696], [10.61, 10.242, 3.314], [9.892, 0.978, 5.786], [5.225, 10.863, 5.725], [7.507, 1.256, 0.22], [9.31, 6.449, 3.137], [11.352, 7.741, 4.147], [1.576, 9.333, 2.941], [10.59, 2.394, 7.918], [1.65, 3.496, 3.615], [4.732, 7.575, 2.932], [0.891, 9.932, 5.253], [5.432, 8.164, 0.244]], "Si": [[2.563, 5.062, 7.127], [10.66, 8.375, 8.647], [0.794, 4.088, 4.859], [9.241, 3.365, 8.066], [9.462, 10.306, 2.16], [8.372, 1.108, 6.401], [2.917, 5.054, 11.391], [0.898, 10.332, 6.835], [6.328, 9.526, 11.486], [2.516, 3.065, 9.242], [3.081, 0.19, 1.059], [4.836, 0.145, 10.1], [8.175, 7.464, 2.607], [8.895, 6.341, 7.18], [4.637, 1.682, 2.953], [1.924, 8.945, 1.385], [10.361, 6.447, 4.35], [11.144, 1.649, 6.573], [1.831, 7.113, 9.262], [2.696, 4.052, 2.54], [0.668, 1.246, 11.087], [11.168, 9.959, 11.15], [0.259, 9.284, 3.911], [3.401, 9.536, 8.536], [7.14, 0.475, 1.541], [5.181, 2.422, 8.321], [5.796, 7.092, 4.178], [6.816, 7.216, 11.452], [3.797, 6.617, 2.039], [5.689, 0.876, 5.586]], "Sr": [[6.832, 3.6, 10.872], [6.273, 4.183, 5.901], [3.599, 9.415, 4.828], [5.272, 6.304, 8.389], [9.082, 0.773, 9.999], [6.755, 9.283, 6.871]]}}, "run_times": ["melt and quench on the learned potential PET-MAD-S 1.6 (with VASP's single points, to correct its pressure), 6 runs (100 to 102 atoms): 4,332 to 8,133 s each on 4 vCPUs (AMD EPYC, Intel Xeon).", "r²SCAN+rVV10 relaxation in VASP, 6 runs (100 to 102 atoms): 266 to 2,433 s each on 16 vCPUs (AMD EPYC, Intel Xeon).", "r²SCAN response to a field in VASP, 4 runs (100 to 102 atoms): 1,033 to 1,884 s each on 16 vCPUs (AMD EPYC).", "r²SCAN+rVV10 force constants in VASP, 4 runs (100 to 102 atoms): 452 to 1,139 s each on 16 vCPUs (AMD EPYC).", "r²SCAN+rVV10 elastic constants in VASP, 6 runs (100 to 102 atoms): 697 to 1,323 s each on 16 vCPUs (AMD EPYC, Intel Xeon).", "HSE06 levels in VASP, 4 runs (100 to 102 atoms): 148 to 226 s each on 16 vCPUs (AMD EPYC).", "r²SCAN optical spectrum in VASP, 4 runs (100 to 102 atoms): 473 to 720 s each on 16 vCPUs (AMD EPYC, Intel Xeon)."]}